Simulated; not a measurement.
{"formula": "Rb2HgZn2Se4", "space_group": "C2/m", "property": "relaxed structure and formation energy", "method": {"name": "r²SCAN+rVV10", "program": "dft"}, "notes": ["A learned potential took the relaxation's first steps, and DFT finished it. No distortion of lower symmetry was looked for, except any that an order of spins or orbitals brings, so the crystal may be unstable against one.", "The values with spin–orbit coupling rest on a further run, with no atom moved. All the others leave it out.", "The hull is built from a list of measured and predicted phases of these elements, in the same method. Most of those were relaxed by a learned potential and then loosely by DFT, which in a few left the potential's cell as it was.", "A label such as Se1 counts that element's sites, in the structure's order.", "Our list of phases has no other structure of this formula, so none was compared.", "Without spin–orbit coupling, a narrow gap in r²SCAN+rVV10 of a compound of Sb, Te, Hg or Tl can be too wide as well as too narrow."], "structure": {"cell": {"a": 16.622, "b": 4.037, "c": 7.725, "beta": 108.99}, "sites": [["Rb", "4i", 0.1246, 0, 0.529], ["Hg", "2a", 0, 0, 0], ["Zn", "4i", 0.3253, 0, 0.0126], ["Se", "4i", 0.2169, 0, 0.1843], ["Se", "4i", 0.4712, 0, 0.2185]], "relaxed_in": "r²SCAN+rVV10", "before_relaxation": {"source": "a calculated one from the Alexandria database", "space_group": "C2/m", "cell": {"a": 17.219, "b": 4.108, "c": 7.855, "beta": 109.24}, "sites": [["Rb", "4i", 0.1247, 0, 0.5276], ["Hg", "2a", 0, 0, 0], ["Zn", "4i", 0.3239, 0, 0.0106], ["Se", "4i", 0.2193, 0, 0.1845], ["Se", "4i", 0.4683, 0, 0.2128]]}}, "values": {"formation_energy_eV_per_atom": -0.916, "energy_above_hull_meV_per_atom": 39, "cohesive_energy_eV_per_atom": 2.76, "band_gap_eV": 1.14, "gap_is_direct": true, "least_direct_gap_eV": 1.14, "density_g_per_cm3": 5.54, "volume_Å3_per_atom": 27.23, "magnetic_order": "none", "formation_energy_with_spin_orbit_eV_per_atom": -0.914, "band_gap_with_spin_orbit_eV": 1.13, "least_direct_gap_with_spin_orbit_eV": 1.13, "dimensions_of_bonding": 3, "is_polar": false, "nearest_neighbours_Å": {"Zn–Se": 2.43, "Hg–Se": 2.77, "Rb–Se": 3.48}, "neighbours": {"Rb": "7 Se (3 at 3.48, 2 at 3.51 and 2 at 3.53 Å)", "Hg": "6 Se (4 at 2.77 and 2 at 3.42 Å) [HgSe₄ square, angles 86 to 94°]", "Zn": "4 Se (1 at 2.43, 2 at 2.49 and 1 at 2.56 Å) [ZnSe₄ tetrahedron, angles 102 to 115°]", "Se1": "3 Zn (2 at 2.49 and 1 at 2.56 Å), 1 Hg at 3.42 Å and 3 Rb at 3.48 Å", "Se2": "1 Zn at 2.43 Å, 2 Hg at 2.77 Å and 4 Rb (2 at 3.51 and 2 at 3.53 Å)"}, "shortest_distances_of_other_pairs_Å": {"Zn–Zn": 3.17, "Hg–Zn": 3.56, "Rb–Zn": 3.92, "Rb–Hg": 3.93}, "lowest_mixture_of_other_formulas": [{"formula": "Rb2Zn3Se4", "space_group": "Ibam", "share_of_atoms": 0.667, "formation_energy_eV_per_atom": -1.075, "structure_is_by_analogy": true}, {"formula": "Rb2Hg3Se4", "space_group": "Ibam", "share_of_atoms": 0.333, "formation_energy_eV_per_atom": -0.714, "structure_is_from": "the Materials Project"}], "energy_above_that_mixture_meV_per_atom": 39}, "notes_on_the_results": {"notes": ["Through its 6 Se, Hg shares edges with 2 Hg and 4 Zn, and corners with 2 Zn. Through its 4 Se, Zn shares edges with 2 Hg and 2 Zn, and corners with 1 Hg and 2 Zn (Zn–Se–Zn 108°). That count leaves out Rb.", "The formation energy is relative to bcc Rb, solid Hg, hcp Zn and trigonal Se.", "No moments survive from a start with parallel spins.", "The band gap is direct, at Γ."], "on_the_method": {"known_error": "On compounds with a large volume per atom in our tests, it missed measured formation enthalpies by 0.06 eV per atom and volumes by 1.7% on average. Its competing phases and elements may have used any of our builds. Put on one zero, their energies agreed within 0.13 meV per atom in nine of ten, but about one magnetic run in fifty ended in another state."}}, "run_times": {"relaxation_and_ground_state": ["The learned potential PET-MAD, first guess at the structure, which DFT may not use (9 atoms): 12 s on 4 vCPUs (AMD EPYC).", "r²SCAN+rVV10 single point, 3 runs (9 atoms): from 8 s (24 k-points) to 11 s (36 k-points, spin-polarised) on 4 vCPUs, summing to 29 s.", "r²SCAN+rVV10 relaxation (9 atoms, 36 k-points, 6 steps): 8 s on 4 vCPUs (AMD EPYC).", "r²SCAN+rVV10 single point with band energies (9 atoms, 36 k-points, bands at 88 k-points): 8 s on 16 vCPUs (AMD EPYC).", "r²SCAN+rVV10 single point with band energies (9 atoms, 36 k-points, bands at 5 k-points): 5 s on 4 vCPUs (AMD EPYC).", "r²SCAN+rVV10+SOC single point with band energies (9 atoms, 24 k-points, bands at 10 k-points): 14 s on 16 vCPUs (Intel Xeon).", "Together these used 9.5 vCPU-minutes."]}}